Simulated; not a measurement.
{"formula": "Ag2ScAlTe4", "space_group": "I-4", "property": "Pockels effect", "method": {"name": "r²SCAN perturbation theory for χ⁽²⁾, the Raman tensors and the Born charges, and r²SCAN+rVV10 finite displacements for the vibrations at Γ, in a clamped cell at 0 K and at low optical frequency", "program": "The DFT code, with our own scripts for combining those by Veithen, Gonze and Ghosez's formula", "known_error": "In our tests on ten bulk crystals with gaps over 1.5 eV in r²SCAN, a main entry was typically 16% from the measured one and 0.6 to 1.3 times it, but three or four times off against films of AlN and GaN, and other entries were rougher."}, "notes": ["r is in Voigt's notation, with x, y and z along a, b and c. Symmetry gives the entries that aren't listed, and all change sign in the inverted crystal.", "Each largest value is over all polarisations of the light and directions of the field. The field's sense, which isn't given, is the one that makes r positive, and its parts' signs follow that.", "A field E changes the refractive index n by −n³rE/2.", "The values leave out spin–orbit coupling.", "The remaining notes are on the crystal's structure and ground state.", "r²SCAN+rVV10 puts Cu's and Ag's filled d levels too high, so such a compound's gap is typically 0.6 to 1.1 eV too narrow, and can close."], "structure": {"cell": {"a": 6.351, "c": 12.629}, "sites": [["Ag", "2a", 0, 0, 0], ["Ag", "2c", 0, 0.5, 0.25], ["Sc", "2b", 0, 0, 0.5], ["Al", "2d", 0, 0.5, 0.75], ["Te", "8g", 0.2386, 0.2623, 0.63]], "relaxed_in": "r²SCAN+rVV10", "starting_structure": "a calculated one from the Alexandria database"}, "values": {"largest_r_pm_per_V": 7.99, "largest_n3r_pm_per_V": 171, "largest_n3r_over_the_permittivity_along_the_field_pm_per_V": 17.4, "of_the_largest_r": {"light_polarised": "at θ = 54° from z and φ = −41° from x", "field": "at θ = 55° from z and φ = −42° from x", "electrons_part_pm_per_V": 6.22, "ions_part_pm_per_V": 1.78, "clamped_permittivity_along_the_field": 9.86, "vibrations_that_give_most": [{"frequency_cm-1": 237, "part_pm_per_V": 0.56, "kinetic_energy": "78% on Sc and 21% on Te"}, {"frequency_cm-1": 245, "part_pm_per_V": 0.24, "kinetic_energy": "76% on Sc and 22% on Te"}, {"frequency_cm-1": 131, "part_pm_per_V": 0.2, "kinetic_energy": "60% on Te and 40% on Ag"}]}, "r_pm_per_V": {"r41": -6.91, "r63": -6.81, "r13": 0.85, "r51": 0.78}, "electrons_parts_pm_per_V": {"r41": -5.38, "r63": -5.36, "r13": 0.39, "r51": 0.39}, "ions_parts_pm_per_V": {"r41": -1.52, "r63": -1.45, "r13": 0.47, "r51": 0.39}, "refractive_indices_for_light_polarised": {"across c": 2.779, "along c": 2.773}}, "ground_state": {"method": "r²SCAN+rVV10", "program": "dft", "energy_above_hull_meV_per_atom": 100, "magnetic_order": "none"}, "notes_on_the_results": {"notes": ["The electrons' response keeps r²SCAN's own gap, which is about 1.6 eV on its k-mesh, though a mesh can miss the band edges. The cell is clamped, as above its acoustic resonances, so the part that a piezoelectric strain adds is left out.", "The product n³r is largest for about the same light and field as r.", "The ratio of n³r to the clamped permittivity along the field is largest for about the same light and field as r."]}, "run_times": {"this_property": ["r²SCAN DFPT Raman tensors and χ⁽²⁾ with their ground state (8 atoms, 4×4×4 k-mesh, 6×6×6 k-mesh for the density and further k-points of its own for the field's response): 11 min on 16 vCPUs (Intel Xeon).", "r²SCAN+rVV10 finite-difference Γ-point phonons with their ground state (8 atoms, 75 k-points): 91 s on 16 vCPUs (Intel Xeon).", "r²SCAN DFPT permittivity and Born charges with their ground state (8 atoms, 75 k-points, further k-points of its own for the field's response): 23 s on 16 vCPUs (Intel Xeon).", "Together these used 3.4 vCPU-hours."]}}